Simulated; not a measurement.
{"formula": "Cu3Ge", "space_group": "Pmmn", "property": "electric field gradients and quadrupole couplings", "method": {"name": "r²SCAN", "program": "dft", "known_error": "In our tests on 74 crystals, 83 quadrupole couplings of various elements lay typically 10% from the measured ones, and within 25% four times in five, though small ones can be far off."}, "notes": ["The gradients are for atoms at rest. Vzz is the tensor's principal value of largest size. A coupling is the size of eQVzz/h, for the isotope's tabulated quadrupole moment Q (Stone, IAEA, INDC(NDS)-0833, 2021). A site's number counts its element's sites in the structure's order."], "caution": "Some of these results are doubtful; see the notes after them.", "structure": {"origin_choice": 2, "cell": {"a": 4.166, "b": 5.251, "c": 4.522}, "sites": [["Cu", "2a", 0.25, 0.25, 0.1644], ["Cu", "4e", 0.25, 0.0013, 0.6639], ["Ge", "2b", 0.25, 0.75, 0.1757]], "relaxed_in": "r²SCAN", "starting_structure": "a calculated one from the Materials Project"}, "values": {"sites": {"Cu1": {"Vzz_1e21_V_per_m2": -0.88, "asymmetry": 0.5, "Vzz_axis": "along c", "isotope": "63Cu", "quadrupole_coupling_size_MHz": 4.7, "highest_NQR_line_MHz": 2.45}, "Cu2": {"Vzz_1e21_V_per_m2": 0.68, "asymmetry": 0.84, "Vzz_axis": "along its bonds to Cu and Ge", "isotope": "63Cu", "quadrupole_coupling_size_MHz": 3.61, "highest_NQR_line_MHz": 2.0}, "Ge": {"Vzz_1e21_V_per_m2": 1.9, "asymmetry": 0.59, "isotope": "73Ge", "quadrupole_coupling_size_MHz": 8.99, "highest_NQR_line_MHz": 1.45}}}, "ground_state": {"method": "r²SCAN", "program": "dft", "energy_above_hull_meV_per_atom": 15, "magnetic_order": "none"}, "notes_on_the_results": {"notes": ["At Cu1, a coarser mesh of k-points changes the gradient by 6%.", "At Cu2, a coarser mesh of k-points changes the gradient by 15%.", "By Löwdin's projections, Cu1's d orbitals hold 9.76 electrons, and dxy + dx²−y² − (dxz + dyz)/2 − dz² is −0.02, with z along the axis of Vzz; Cu2's d orbitals hold 9.76 electrons, and dxy + dx²−y² − (dxz + dyz)/2 − dz² is +0.01, with z along the axis of Vzz. These counts move charge from anions to cations, so they compare only between sites with like neighbours, and to about 0.03 electron. A positive imbalance makes Vzz more positive, but uneven p orbitals, which aren't counted, often outweigh it.", "At Ge, a coarser mesh of k-points may change the gradient by up to a quarter, or by 0.04 × 10²¹ V/m² where it is small.", "Where the asymmetry is near 1, Vzz's sign and axis say little."]}, "run_times": {"this_property": ["r²SCAN single point with electric field gradients, 2 runs (8 atoms): 16 s (1,872 k-points) and 39 s (4,004 k-points) on 16 vCPUs.", "r²SCAN single point (8 atoms, 882 k-points): 17 s on 4 vCPUs (AMD EPYC).", "Together these used 16 vCPU-minutes."]}}